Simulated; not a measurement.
{"formula": "ZnCo4O8", "space_group": "C2/m", "property": "band gap and magnetic moments under pressure", "method": {"name": "r²SCAN+U (U = 2.3 eV on Co), from cells of slightly less and more volume with the shape and atoms relaxed, at 0 K", "program": "dft", "known_error": "In our tests of r²SCAN on nine mostly stiff crystals without moments, the gap's dE/d ln V was on average 1.0 eV from the measured one and its dE/dP 7 meV per GPa, though a soft crystal's error per GPa can be many times that, and those tests say nothing of a magnet's slopes."}, "notes": ["The remaining notes are on the crystal's structure and ground state.", "In our tests on oxides, the gap in r²SCAN with a U missed measured ones by 0.5 eV on average, and was about as often too wide as too narrow.", "r²SCAN+U can choose the wrong magnetic order, or give one to a crystal that really has none.", "With a U, an order of the d orbitals can distort a crystal far more than it really does."], "caution": "Some of these results are doubtful; see the notes after them.", "values": {"gap_slope_with_pressure_meV_per_GPa": null, "gap_slope_with_log_volume_eV": null, "least_direct_gap_slope_with_log_volume_eV": null, "log_moment_slope_with_log_volume": null, "hydrostatic_bulk_modulus_GPa": 107}, "structure": {"cell": {"a": 9.703, "b": 5.598, "c": 5.787, "beta": 122.82}, "sites": [["Zn", "2a", 0, 0, 0], ["Co", "2c", 0, 0, 0.5], ["Co", "2d", 0, 0.5, 0.5], ["Co", "4f", 0.25, 0.25, 0.5], ["O", "4i", 0.2317, 0, 0.6914], ["O", "4i", 0.2634, 0, 0.2953], ["O", "8j", 0.0216, 0.2446, 0.2958]], "relaxed_in": "r²SCAN+U (U = 2.3 eV on Co)", "starting_structure": "a calculated one from the Alexandria database"}, "ground_state": {"method": "r²SCAN+U", "program": "dft", "energy_above_hull_meV_per_atom": 152, "band_gap_eV": 1.38, "magnetic_order": "antiferromagnetic"}, "notes_on_the_results": {"notes": ["With 2% less and more volume (steps of 0.02 in ln V), and the shape and atoms relaxed, in the same magnetic order, the pressure changes by +2.11 and −2.16 GPa, which is a bulk modulus of 107 GPa. Each 1% of volume changes a by 0.20%, b by 0.16% and c by 0.43%, and the angles too.", "The r²SCAN+U gap changes by −67 meV when squeezed and by +21 meV when stretched. Those make no single slope. The squeezed side alone gives a dE/d ln V of 3.35 eV and the stretched side 1.05, and neither counts as a result.", "The least direct gap changes by +1 meV when squeezed and by +40 meV when stretched. Those make no single slope. The squeezed side alone gives a dE/d ln V of −0.04 eV and the stretched side 1.99, and neither counts as a result.", "The integral of the spin density's size, which is 0.27 μB per atom, changes by −7.21% when squeezed and by +1.10% when stretched. Those make no single slope, as where the spin state changes. The squeezed side alone gives a d ln m/d ln V of 3.60 and the stretched side 0.55, and neither counts as a result.", "Its elastic constants didn't settle whether the structure is mechanically stable, and these results are for it with its symmetry kept.", "The remaining notes are on the crystal's structure and ground state.", "The crystal's relaxation began in space group R-3m with 13 atoms in the primitive cell, and didn't keep that symmetry.", "Learned potentials relaxed some other structures of this formula and put them higher, and DFT didn't calculate them, so one may still be lower."]}, "run_times": {"this_property": ["r²SCAN+U relaxation in a fixed cell, 9 runs (13 atoms, 7×7×7 k-mesh, spin-polarised): from 66 s (3 steps) to 6.6 min (6 steps) on 16 vCPUs, summing to 26 min.", "r²SCAN+U single point with band energies, 3 runs (13 atoms, 7×7×7 k-mesh, spin-polarised): from 32 s (bands at 131 k-points) to 2.5 min (bands at 125 k-points) on 16 vCPUs, summing to 3.7 min.", "Together these used 7.8 vCPU-hours."]}}